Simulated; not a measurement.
{"formula": "ThIr2", "space_group": "Fd-3m", "property": "Bader charges", "method": {"name": "r²SCAN, with Bader's analysis of the density", "program": "our DFT code", "known_error": "In our tests on over 100 crystals, our DFT code's and VASP's mean charges of an element differed by 0.01 e in the median, and by about 0.3 e at most, in perchlorates, where our DFT code's match a calculation with all the electrons."}, "notes": ["A Bader charge is not an oxidation state: in a salt it's usually smaller, and in an alloy it also counts how the atoms share the space.", "Our own script averages the atoms' charges, and gives any maximum of the density on a bond between two like atoms of a non-metal or metalloid to those atoms.", "Electrons between the atoms, as in an electride, count as an atom's unless the density has a maximum there.", "The values leave out spin–orbit coupling."], "structure": {"origin_choice": 2, "cell": {"a": 7.676}, "sites": [["Th", "8a", 0.125, 0.125, 0.125], ["Ir", "16d", 0.5, 0.5, 0.5]], "relaxed_in": "r²SCAN", "starting_structure": "a measured one from the Crystallography Open Database"}, "values": {"mean_charges_e": {"Th": 1.71, "Ir": -0.85}, "mean_basin_volumes_Å3": {"Th": 19.4, "Ir": 18.6}}, "ground_state": {"method": "r²SCAN", "program": "our DFT code", "energy_above_hull_meV_per_atom": 7, "magnetic_order": "none"}, "run_times": {"this_property": ["Our DFT code, r²SCAN single point with Bader charges (6 atoms, 9×9×9 k-mesh): 9 s on 4 vCPUs (AMD EPYC)."]}}